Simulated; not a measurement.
{"formula": "Cu2MnGaS4", "space_group": "I-42m", "property": "relaxed structure and formation energy", "method": {"name": "r²SCAN", "program": "dft", "known_error": "On magnetic metals in our tests, it missed measured formation enthalpies by 0.08 eV per atom and volumes by 2% on average. Its competing phases and elements may have used any of our builds. Put on one zero, their energies agreed within 0.13 meV per atom in nine of ten, but about one magnetic run in fifty ended in another state."}, "notes": ["A learned potential took the relaxation's first steps, and DFT finished it. No distortion of lower symmetry was looked for, except any that an order of spins or orbitals brings, so the crystal may be unstable against one.", "The hull is built from a list of measured and predicted phases of these elements, in the same method. Most of those were relaxed by a learned potential and then loosely by DFT, which in a few left the potential's cell as it was.", "In our tests the cohesive energies of 22 transition metals missed by 0.4 eV per atom on average, and a compound carries its elements' errors in proportion.", "The states at the Fermi level are averaged over about 0.1 eV.", "Our list of phases has no other structure of this formula, so none was compared.", "Without a U, r²SCAN can turn an insulating sulfide or selenide with moments into a metal, as r²SCAN did GaV₄S₈ in our tests, though most such metals had no gap in HSE06 either.", "r²SCAN can give a metal moments that are too large, or that the real one lacks, and can choose the wrong order."], "caution": "Some of these results are doubtful; see the notes after them.", "values": {"formation_energy_eV_per_atom": -0.711, "energy_above_hull_meV_per_atom": 8, "cohesive_energy_eV_per_atom": 3.92, "band_gap_eV": 0.0, "states_at_fermi_level_per_eV_per_atom": 0.41, "unenhanced_sommerfeld_coefficient_mJ_per_K2_per_mol_of_atoms": 0.97, "density_g_per_cm3": 4.18, "volume_Å3_per_atom": 18.86, "magnetic_order": "ferromagnetic", "kind_of_order_is_decided_in_this_method": true, "net_moment_μB_per_formula_unit": 4.0, "dimensions_of_bonding": 3, "is_polar": false, "nearest_neighbours_Å": {"Cu–S": 2.28, "Ga–S": 2.29, "Mn–S": 2.36}, "neighbours": {"Cu": "4 S at 2.28 Å [CuS₄ tetrahedron]", "Mn": "4 S at 2.36 Å [MnS₄ tetrahedron]", "Ga": "4 S at 2.29 Å [GaS₄ tetrahedron]", "S": "2 Cu at 2.28 Å, 1 Ga at 2.29 Å and 1 Mn at 2.36 Å"}, "shortest_distances_of_other_pairs_Å": {"Cu–Mn": 3.76, "Cu–Ga": 3.76, "Cu–Cu": 3.78, "Mn–Ga": 3.78}, "lowest_mixture_of_other_formulas": [{"formula": "Cu2GaS3", "space_group": "Cc", "share_of_atoms": 0.75, "formation_energy_eV_per_atom": -0.585, "structure_is_from": "Alexandria"}, {"formula": "MnS", "space_group": "F-43m", "share_of_atoms": 0.25, "formation_energy_eV_per_atom": -1.12, "structure_is_from": "the Materials Project"}], "energy_above_that_mixture_meV_per_atom": 8}, "structure": {"cell": {"a": 5.346, "c": 10.558}, "sites": [["Cu", "4d", 0, 0.5, 0.25], ["Mn", "2a", 0, 0, 0], ["Ga", "2b", 0, 0, 0.5], ["S", "8i", 0.2438, 0.2438, 0.3714]], "relaxed_in": "r²SCAN", "before_relaxation": {"source": "a calculated one from the Alexandria database", "space_group": "I-42m", "cell": {"a": 5.366, "c": 10.599}, "sites": [["Cu", "4d", 0, 0.5, 0.25], ["Mn", "2a", 0, 0, 0], ["Ga", "2b", 0, 0, 0.5], ["S", "8i", 0.2476, 0.2476, 0.3723]]}}, "notes_on_the_results": {"notes": ["Through its 4 S, Cu shares corners with 4 Cu (Cu–S–Cu 112°), 4 Mn and 4 Ga. Through its 4 S, Mn shares corners with 8 Cu and 4 Ga. Through its 4 S, Ga shares corners with 8 Cu and 4 Mn.", "The formation energy is relative to fcc Cu, antiferromagnetic δ-Mn (lower in r²SCAN than its usual form), α-Ga and orthorhombic S₈.", "The MnS in the mixture lies 45 meV per atom below its usual form, which is in space group Fm-3m (COD 9008675).", "The Mn ions lie on a symmetry axis and, by a rough count from the net moment, may have their d level partly filled. Uniform strains that split it led to no clearly lower state, but no run started from a Jahn–Teller distortion that alternates from ion to ion. So r²SCAN could have missed a gap that needs such a distortion, or an order of the orbitals or charges."]}, "run_times": {"relaxation_and_ground_state": ["The learned potential PET-OMat, first guess at the structure, which DFT may not use (8 atoms): 11 s on 4 vCPUs (AMD EPYC).", "r²SCAN single point, 8 runs (spin-polarised): from 12 s (8 atoms, 75 k-points) to 41 s (16 atoms, 144 k-points, light settings) on 4 vCPUs (AMD EPYC), summing to 3.1 min.", "r²SCAN single point, 5 runs (spin-polarised): from 17 s (16 atoms, 144 k-points, light settings) to 2.1 min (32 atoms, 200 k-points) on 16 vCPUs (AMD EPYC), summing to 4.2 min.", "r²SCAN relaxation, 3 runs (spin-polarised): from 13 s (8 atoms, 245 k-points, 5 steps) to 1.9 min (32 atoms, 80 k-points, 4 steps) on 16 vCPUs (AMD EPYC), summing to 2.7 min.", "r²SCAN single point with band energies (8 atoms, 600 k-points, bands at 153 k-points, spin-polarised): 28 s on 16 vCPUs (AMD EPYC).", "r²SCAN single point with band energies (8 atoms, 600 k-points, bands at 6 k-points, spin-polarised): 37 s on 4 vCPUs (AMD EPYC).", "Together these used 2.2 vCPU-hours."]}}